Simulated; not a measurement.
{"formula": "C8H16FeN4Na2O4S2", "space_group": "P2_1/c", "property": "surface energy and band edges", "of": {"face": "(1 0 0)", "termination": "half a plane of Na, with 2 H at 0.31 Å beneath it as cut"}, "method": {"name": "r²SCAN+rVV10 on a slab, with HSE06 for the band edges that are marked so", "program": "dft", "known_error": "In our tests on ten faces, ionisation energies were on average 0.4 eV off in HSE06 and 0.8 in r²SCAN, and up to 1.1 and 1.7 too low (MgO), and seven faces' affinities 0.3 and 0.4 eV off on average, and up to 0.9 and 1.2; the surface energy is untested."}, "notes": ["The band edges are the crystal's own, and leave out the face's states in the gap.", "Layers, chains or molecules can stay where the learned potential left them, with forces under the limit, so the outer atoms' moves are unsure.", "The cut leaves half of one plane on each side, and a face that ends in a whole plane can have very different values.", "The cut breaks 3.4 Na–O (2.41 to 2.57 Å) and 1.7 Na–N (2.39 Å) bonds per nm², besides 3.4 H···N (1.91 Å) hydrogen bonds, for the two new faces together.", "The slab is bare and stoichiometric. A learned potential (PET-OMat) chose its cut and starting positions, from which r²SCAN+rVV10 relaxed it, with its middle held. A reconstruction may have been missed.", "The remaining notes are on the crystal's structure and ground state.", "The gap in r²SCAN+rVV10 is typically 20 to 30% too narrow, by our tests."], "caution": "Some of these results are doubtful; see the notes after them.", "structure": {"cell": {"a": 6.697, "b": 8.435, "c": 14.067, "beta": 111.62}, "sites": [["Na", "2a", 0, 0, 0], ["Na", "2b", 0.5, 0, 0], ["Fe", "2c", 0, 0, 0.5], ["C", "4e", 0.0988, 0.175, 0.7265], ["C", "4e", 0.1613, 0.1744, 0.4829], ["C", "4e", 0.2304, 0.5823, 0.113], ["C", "4e", 0.3126, 0.5782, 0.8669], ["O", "4e", 0.1663, 0.6799, 0.4346], ["O", "4e", 0.3631, 0.5289, 0.6355], ["N", "4e", 0.2495, 0.2139, 0.9687], ["N", "4e", 0.3642, 0.6377, 0.1846], ["H", "4e", 0.0298, 0.252, 0.7686], ["H", "4e", 0.1364, 0.0593, 0.7631], ["H", "4e", 0.2419, 0.2271, 0.7198], ["H", "4e", 0.2733, 0.04, 0.3348], ["H", "4e", 0.3391, 0.6614, 0.8134], ["H", "4e", 0.3762, 0.6401, 0.656], ["H", "4e", 0.4531, 0.5746, 0.9372], ["H", "4e", 0.4478, 0.0306, 0.1966], ["S", "4e", 0.0994, 0.655, 0.8988]], "relaxed_in": "r²SCAN+rVV10", "starting_structure": "a measured one from the Crystallography Open Database", "slab": {"atoms": 222, "thickness_A": 18.7, "surface_cell": {"a": 8.44, "b": 14.07, "gamma": 90.0}}}, "values": {"surface_energy_J_per_m2": 0.27, "ionisation_energy_eV": 5.35, "electron_affinity_eV": 2.0, "ionisation_energy_hse06_eV": 6.26, "electron_affinity_hse06_eV": 1.03, "gap_at_face_eV": 3.2, "filled_surface_states_above_valence_top_eV": 0.15, "tensile_surface_stress_averaged_over_directions_N_per_m": 0.4, "outer_atoms_move_out_from_slab_middle_A": {"Na": -0.55}}, "ground_state": {"method": "r²SCAN+rVV10", "program": "dft", "energy_above_hull_meV_per_atom": 220, "magnetic_order": "none"}, "notes_on_the_results": {"notes": ["Relaxing moves H atoms by up to 3.1 Å, so the values are of a face that has rearranged, and may no longer end as it was cut.", "The band edges in HSE06 rest on its gap for the crystal, of 5.22 eV. If this gap lies between the filled and the empty d levels of Fe, HSE06 may overstate it, since in pyrite it sets such levels over 1 eV farther apart than GW does (Zhang and Jiang, 2021, Front. Chem. 9, 747972).", "Another cut of this face gives 0.26 J/m².", "The remaining notes are on the crystal's structure and ground state.", "Its volume ends 6% smaller than in the measured structure from which it began. The calculation leaves out thermal and zero-point expansion."]}, "run_times": {"this_property": ["The learned potential PET-OMat, first guess at the structure, which DFT may not use (74 atoms): 31 s on 4 vCPUs (Intel Xeon).", "The learned potential PET-OMat, screening and relaxations of candidate slabs, 6 runs: from 9 s (at most 128 atoms) to 16 min (at most 200 atoms, 6 faces) on 16 vCPUs (Intel Xeon), summing to 38 min.", "r²SCAN+rVV10 relaxation in a fixed cell, 8 runs (cell with vacuum): from 34 s (74 atoms, 6 k-points, 6 steps) to 3.0 min (222 atoms, 4 k-points, 11 steps) on 16 vCPUs (AMD EPYC), summing to 15 min.", "r²SCAN+rVV10 single point, 15 runs: from 12 s (74 atoms, 24 k-points) to 78 s (222 atoms, 6 k-points, cell with vacuum) on 16 vCPUs (AMD EPYC), summing to 8.2 min.", "r²SCAN+rVV10 single point with band energies, 5 runs: from 9 s (74 atoms, 12 k-points, bands at 1 k-point) to 3.4 min (222 atoms, 6 k-points, bands at 14 k-points, cell with vacuum) on 16 vCPUs (AMD EPYC), summing to 11 min.", "HSE06 single point with band energies (74 atoms, 12 k-points, bands at 1 k-point): 35 s on 32 vCPUs (AMD EPYC).", "HSE06 single point, 4 runs (cell with vacuum): from 43 s (74 atoms, 4 k-points) to 2.0 min (148 atoms, 2 k-points) on 16 vCPUs (AMD EPYC), summing to 5.8 min.", "Together these used 21 vCPU-hours.", "These runs were for 4 cuts of its faces together."]}}